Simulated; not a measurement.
{"formula": "CuAl2O4", "space_group": "I4_1/amd", "property": "electronic permittivity and Born charges", "method": {"name": "HSE06 perturbation theory, with the ions held, on the structure from r²SCAN, in its magnetic order and averaged over that order's domains", "program": "dft", "known_error": "In our tests of HSE06 on 15 magnetic insulators, beside four in which it gave no value or didn't finish, the electronic permittivity was typically 6% from the measured one, and no crystal's mean error was much over 10%, except in two compounds of Eu, whose values were 20 and 51% too high."}, "notes": ["The indices and the reflectance, at normal incidence, hold well below the gap and above the vibrations, and the polarisability is by Clausius and Mossotti's relation. A single permittivity is a mean over directions, and the single index and the reflectance follow from the mean electronic permittivity. The principal indices are listed lowest first, and the birefringence is their spread.", "Tensors have x along a and y in the plane of a and b, and a Born tensor is that of the atom at its site's listed position, with a row for each direction of the field.", "The structure's stability wasn't tested in HSE06.", "The remaining notes are on the crystal's structure and ground state.", "r²SCAN can choose the wrong magnetic order, or give one to a crystal that really has none."], "caution": "Some of these results are doubtful; see the notes after them.", "values": {"electronic_permittivity": 3.57, "refractive_index": 1.89, "principal_refractive_indices": [1.879, 1.893, 1.893], "birefringence": 0.014, "reflectance_below_the_gap": 0.095, "electronic_polarisability_Å3_per_formula_unit": 7.19, "electronic_permittivity_tensor": [[3.58, 0, 0], [0, 3.58, 0], [0, 0, 3.53]], "born_charges_e": [{"site": "Cu", "mean": 2.38, "tensor": [[2.39, 0, 0], [0, 2.39, 0], [0, 0, 2.36]]}, {"site": "Al", "mean": 3.07, "tensor": [[3.13, 0, 0], [0, 3.04, 0.19], [0, -0.05, 3.04]]}, {"site": "O", "mean": -2.13, "tensor": [[-1.8, 0, 0], [0, -2.48, -0.44], [0, -0.22, -2.11]]}]}, "structure": {"origin_choice": 2, "cell": {"a": 5.853, "c": 7.624}, "sites": [["Cu", "4a", 0, 0.75, 0.125], ["Al", "8d", 0, 0, 0.5], ["O", "16h", 0, 0.0379, 0.2531]], "relaxed_in": "r²SCAN", "starting_structure": "a calculated one from the Open Quantum Materials Database"}, "ground_state": {"method": "r²SCAN", "program": "dft", "energy_above_hull_meV_per_atom": 65, "magnetic_order": "antiferromagnetic"}, "notes_on_the_results": {"notes": ["Where the gap without exact exchange is narrow or closed, as it is here, HSE06's electronic permittivity can be far off.", "The remaining notes are on the crystal's structure and ground state.", "Without a U, the gap in r²SCAN of a compound with moments on an open d shell can be several times too narrow."]}, "run_times": {"this_property": ["HSE06 single point (28 atoms, 36 k-points, spin-polarised): 19 s on 16 vCPUs (AMD EPYC).", "HSE06 DFPT permittivity and Born charges with their ground state (28 atoms, 36 k-points, further k-points of its own for the field's response, spin-polarised): 2.7 min on 32 vCPUs (AMD EPYC).", "Together these used 93 vCPU-minutes."]}}